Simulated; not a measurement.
{"formula": "ScGa2Al6", "space_group": "C2/m", "property": "relaxed structure and formation energy", "method": {"name": "r²SCAN", "program": "dft", "known_error": "On alloys and other crystals with few anions or none in our tests, it missed measured formation enthalpies by 0.05 eV per atom and volumes by 1.5% on average. Its competing phases and elements may have used any of our builds. Put on one zero, their energies agreed within 0.13 meV per atom in nine of ten, but about one magnetic run in fifty ended in another state."}, "notes": ["A learned potential took the relaxation's first steps, and DFT finished it. No distortion of lower symmetry was looked for, except any that an order of spins or orbitals brings, so the crystal may be unstable against one.", "The hull is built from a list of measured and predicted phases of these elements, in the same method. Most of those were relaxed by a learned potential and then loosely by DFT, which in a few left the potential's cell as it was.", "In our tests the cohesive energies of 22 transition metals missed by 0.4 eV per atom on average, and a compound carries its elements' errors in proportion.", "The states at the Fermi level are averaged over about 0.1 eV.", "A label such as Al1 counts that element's sites, in the structure's order.", "The formation energy is relative to hcp Sc (ferromagnetic in r²SCAN, unlike the real metal; the moments lower that metal by about 40 meV per Sc atom), α-Ga and fcc Al.", "Our list of phases has no other structure of this formula, so none was compared."], "values": {"formation_energy_eV_per_atom": -0.126, "energy_above_hull_meV_per_atom": 99, "cohesive_energy_eV_per_atom": 3.6, "band_gap_eV": 0.0, "states_at_fermi_level_per_eV_per_atom": 0.44, "unenhanced_sommerfeld_coefficient_mJ_per_K2_per_mol_of_atoms": 1.03, "density_g_per_cm3": 3.81, "volume_Å3_per_atom": 16.79, "magnetic_order": "none", "dimensions_of_bonding": 3, "is_polar": false, "nearest_neighbours_Å": {"Ga–Al": 2.72, "Al–Al": 2.75, "Sc–Ga": 2.81}, "neighbours": {"Sc": "4 Ga at 2.81 Å and 8 Al (6 at 2.96 and 2 at 2.99 Å) [cuboctahedron]", "Ga": "9 Al at 2.72 to 3.01 Å, 2 Sc at 2.81 Å and 1 Ga at 2.91 Å [cuboctahedron]", "Al1": "4 Ga (2 at 2.72 and 2 at 2.98 Å), 7 Al at 2.82 to 2.94 Å and 1 Sc at 2.99 Å [cuboctahedron]", "Al2": "8 Al at 2.75 to 2.93 Å, 3 Ga (1 at 2.85 and 2 at 2.96 Å) and 1 Sc at 2.96 Å [cuboctahedron]", "Al3": "8 Al at 2.75 to 2.89 Å, 2 Ga at 2.95 and 3.01 Å and 2 Sc at 2.96 Å [cuboctahedron]"}, "shortest_distances_of_other_pairs_Å": {"Sc–Sc": 3.94}, "lowest_mixture_of_other_formulas": [{"formula": "Al", "share_of_atoms": 0.556}, {"formula": "Sc2Ga3Al3", "space_group": "Pmmm", "share_of_atoms": 0.222, "formation_energy_eV_per_atom": -0.502, "structure_is_from": "Alexandria"}, {"formula": "Sc2Ga5Al", "space_group": "Pbam", "share_of_atoms": 0.222, "formation_energy_eV_per_atom": -0.51, "structure_is_from": "Alexandria"}], "energy_above_that_mixture_meV_per_atom": 99}, "structure": {"cell": {"a": 13.043, "b": 3.938, "c": 6.274, "beta": 110.32}, "sites": [["Sc", "2a", 0, 0, 0], ["Ga", "4i", 0.441, 0, 0.6591], ["Al", "4i", 0.1132, 0, 0.66], ["Al", "4i", 0.2261, 0, 0.3298], ["Al", "4i", 0.3304, 0, 0.9968]], "relaxed_in": "r²SCAN", "before_relaxation": {"source": "a calculated one from the Alexandria database", "space_group": "C2/m", "cell": {"a": 12.955, "b": 4.103, "c": 6.233, "beta": 110.01}, "sites": [["Sc", "2a", 0, 0, 0], ["Ga", "4i", 0.4391, 0, 0.6609], ["Al", "4i", 0.1146, 0, 0.6591], ["Al", "4i", 0.2255, 0, 0.3299], ["Al", "4i", 0.3319, 0, 0.9975]]}}, "notes_on_the_results": {"notes": ["No lower state came from starting with parallel or opposed spins."]}, "run_times": {"relaxation_and_ground_state": ["The learned potential PET-MAD, first guess at the structure, which DFT may not use (9 atoms): 12 s on 4 vCPUs (AMD EPYC).", "r²SCAN single point, 5 runs (9 atoms): from 8 s (240 k-points, light settings) to 10 s (288 k-points, light settings) on 4 vCPUs (Intel Xeon), summing to 45 s.", "r²SCAN single point, 7 runs: from 4 s (9 atoms, 225 k-points, spin-polarised, light settings) to 15 s (18 atoms, 120 k-points, spin-polarised, light settings) on 16 vCPUs, summing to 56 s.", "r²SCAN relaxation, 2 runs (9 atoms): 9 s (648 k-points, 6 steps) and 14 s (270 k-points, 5 steps) on 16 vCPUs.", "r²SCAN single point with band energies (9 atoms, 320 k-points, bands at 414 k-points): 11 s on 16 vCPUs (Intel Xeon).", "Together these used 28 vCPU-minutes."]}}